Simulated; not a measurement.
{"formula": "Ni3PtAl4", "space_group": "R3", "property": "relaxed structure and formation energy", "method": {"name": "r²SCAN", "program": "dft", "known_error": "On alloys and other crystals with few anions or none in our tests, it missed measured formation enthalpies by 0.05 eV per atom and volumes by 1.5% on average. Its competing phases and elements may have used any of our builds. Put on one zero, their energies agreed within 0.13 meV per atom in nine of ten, but about one magnetic run in fifty ended in another state."}, "notes": ["A learned potential took the relaxation's first steps, and DFT finished it. No distortion of lower symmetry was looked for, except any that an order of spins or orbitals brings, so the crystal may be unstable against one.", "The values with spin–orbit coupling rest on a further run, with no atom moved. All the others leave it out.", "The hull is built from a list of measured and predicted phases of these elements, in the same method. Most of those were relaxed by a learned potential and then loosely by DFT, which in a few left the potential's cell as it was.", "In our tests the cohesive energies of 22 transition metals missed by 0.4 eV per atom on average, and a compound carries its elements' errors in proportion.", "The states at the Fermi level are averaged over about 0.1 eV.", "A label such as Al1 counts that element's sites, in the structure's order.", "The formation energy is relative to ferromagnetic fcc Ni, fcc Pt and fcc Al."], "values": {"formation_energy_eV_per_atom": -0.757, "energy_above_hull_meV_per_atom": 28, "cohesive_energy_eV_per_atom": 5.01, "band_gap_eV": 0.0, "states_at_fermi_level_per_eV_per_atom": 0.23, "unenhanced_sommerfeld_coefficient_mJ_per_K2_per_mol_of_atoms": 0.55, "density_g_per_cm3": 7.83, "volume_Å3_per_atom": 12.71, "magnetic_order": "none", "formation_energy_with_spin_orbit_eV_per_atom": -0.751, "band_gap_with_spin_orbit_eV": 0.0, "states_at_fermi_level_with_spin_orbit_per_eV_per_atom": 0.23, "dimensions_of_bonding": 3, "is_polar": true, "nearest_neighbours_Å": {"Ni–Al": 2.41, "Pt–Al": 2.49}, "neighbours": {"Ni": "7 Al at 2.41 to 2.58 Å, 4 Ni (2 at 2.84 and 2 at 2.89 Å) and 2 Pt at 2.87 and 2.89 Å", "Pt": "7 Al (3 at 2.49, 1 at 2.50 and 3 at 2.58 Å) and 6 Ni (3 at 2.87 and 3 at 2.89 Å)", "Al1": "6 Ni (3 at 2.42 and 3 at 2.58 Å), 1 Pt at 2.50 Å and 6 Al (3 at 2.83 and 3 at 2.97 Å)", "Al2": "5 Ni at 2.41 to 2.55 Å, 2 Pt at 2.49 and 2.58 Å and 6 Al at 2.83 to 2.97 Å"}, "lowest_mixture_of_other_formulas": [{"formula": "NiAl", "space_group": "Pm-3m", "share_of_atoms": 0.75, "formation_energy_eV_per_atom": -0.676, "structure_is_from": "the Materials Project"}, {"formula": "PtAl", "space_group": "P2_13", "share_of_atoms": 0.25, "formation_energy_eV_per_atom": -1.11, "structure_is_from": "the Materials Project"}], "energy_above_that_mixture_meV_per_atom": 28}, "structure": {"cell": {"a": 6.586, "c": 8.118}, "sites": [["Ni", "9b", 0.029, 0.7671, 0], ["Pt", "3a", 0, 0, 0.5268], ["Al", "3a", 0, 0, 0.2193], ["Al", "9b", 0.1019, 0.4019, 0.4384]], "relaxed_in": "r²SCAN", "before_relaxation": {"source": "a calculated one from the Open Quantum Materials Database", "space_group": "R3", "cell": {"a": 6.638, "c": 8.184}, "sites": [["Ni", "9b", 0.0291, 0.7677, 0], ["Pt", "3a", 0, 0, 0.5266], ["Al", "3a", 0, 0, 0.2197], ["Al", "9b", 0.1021, 0.4017, 0.4382]]}}, "notes_on_the_results": {"notes": ["Another structure of this formula, one from the Materials Project in space group P4/mmm, lies 9 meV per atom above the crystal.", "The relaxed crystal is itself among the listed phases, one from OQMD.", "No lower state came from starting with parallel spins.", "Its electrons could fill whole bands, but these overlap the next by at least 0.79 eV."]}, "run_times": {"relaxation_and_ground_state": ["The learned potential PET-OMat, first guess at the structure, which DFT may not use (8 atoms): 7 s on 4 vCPUs (AMD EPYC).", "r²SCAN single point, 5 runs (8 atoms): from 9 s (324 k-points, light settings) to 19 s (864 k-points) on 4 vCPUs (AMD EPYC), summing to 70 s.", "r²SCAN relaxation (8 atoms, 432 k-points, 5 steps): 9 s on 16 vCPUs (AMD EPYC).", "r²SCAN single point with band energies (8 atoms, 432 k-points, bands at 342 k-points): 12 s on 16 vCPUs (AMD EPYC).", "r²SCAN single point with density of states (8 atoms, 6×6×6 k-mesh, 12×12×12 k-mesh for the density of states): 9 s on 16 vCPUs (AMD EPYC).", "r²SCAN+SOC single point with density of states (8 atoms, 6×6×6 k-mesh, 12×12×12 k-mesh for the density of states): 23 s on 16 vCPUs (AMD EPYC).", "Together these used 19 vCPU-minutes."]}}